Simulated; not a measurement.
{"formula": "Mg3BN3", "space_group": "P6_3/mmc", "property": "dielectric response", "method": {"name": "r²SCAN perturbation theory, at 0 K", "program": "dft", "known_error": "In our tests against measurements, in r²SCAN, electronic permittivities of main-group and closed-shell compounds were typically 4% too high (65 crystals), and static ones under 20 were 4% off (85, mostly measured at room temperature)."}, "notes": ["The indices and the reflectance, at normal incidence, hold well below the gap and above the vibrations, and the polarisability is by Clausius and Mossotti's relation. A single permittivity is a mean over directions, and the single index and the reflectance follow from the mean electronic permittivity. The principal indices are listed lowest first, and the birefringence is their spread.", "Tensors have x along a and y in the plane of a and b, and a Born tensor is that of the atom at its site's listed position, with a row for each direction of the field. An element's sites are numbered in the structure's order.", "The listed frequencies are harmonic, at Γ and transverse, with each degenerate set given once. Stability away from Γ wasn't calculated.", "The remaining notes are on the crystal's structure and ground state.", "The gap in r²SCAN is typically 20 to 30% too narrow, by our tests."], "caution": "The crystal's structure or ground state is in some doubt; see the notes after the results.", "structure": {"cell": {"a": 3.535, "c": 16.005}, "sites": [["Mg", "2b", 0, 0, 0.25], ["Mg", "4f", "1/3", "2/3", 0.1227], ["B", "2a", 0, 0, 0], ["N", "2c", "1/3", "2/3", 0.25], ["N", "4e", 0, 0, 0.0837]], "relaxed_in": "r²SCAN", "starting_structure": "a measured one from the Crystallography Open Database"}, "values": {"static_permittivity": 8.73, "electronic_permittivity": 3.83, "ionic_permittivity": 4.89, "refractive_index": 1.96, "principal_refractive_indices": [1.882, 1.882, 2.103], "birefringence": 0.221, "reflectance_below_the_gap": 0.105, "electronic_polarisability_Å3_per_formula_unit": 10.0, "static_permittivity_tensor": [[6.31, 0, 0], [0, 6.31, 0], [0, 0, 13.6]], "electronic_permittivity_tensor": [[3.54, 0, 0], [0, 3.54, 0], [0, 0, 4.42]], "born_charges_e": [{"site": "Mg1", "mean": 1.78, "tensor": [[1.72, 0, 0], [0, 1.72, 0], [0, 0, 1.91]]}, {"site": "Mg2", "mean": 1.88, "tensor": [[1.81, 0, 0], [0, 1.81, 0], [0, 0, 2.03]]}, {"site": "B", "mean": 0.98, "tensor": [[0.04, 0, 0], [0, 0.04, 0], [0, 0, 2.86]]}, {"site": "N1", "mean": -2.37, "tensor": [[-2.29, 0, 0], [0, -2.29, 0], [0, 0, -2.52]]}, {"site": "N2", "mean": -2.08, "tensor": [[-1.54, 0, 0], [0, -1.54, 0], [0, 0, -3.16]]}], "infrared_active_frequencies_cm-1": [187, 227, 381, 423, 575, 613, 640, 1784], "permittivity_that_each_adds": [2.37, 0.01, 1.07, 0.21, 0.58, 0.19, 0.36, 0.1], "other_optical_frequencies_cm-1": [53, 129, 150, 180, 205, 233, 365, 379, 411, 412, 427, 500, 575, 613, 720, 1072, 1072, 1848], "highest_polar_longitudinal_frequency_cm-1": 1848}, "ground_state": {"method": "r²SCAN", "program": "dft", "energy_above_hull_meV_per_atom": 16, "magnetic_order": "none"}, "notes_on_the_results": {"notes": ["Of the 4.89 that the ions add to the mean permittivity, 2.37 comes from the vibration at 187 cm⁻¹ (kinetic energy 60% Mg and 30% N), 1.07 from that at 381 cm⁻¹ (48% Mg, 27% B and 25% N) and 0.58 from that at 575 cm⁻¹ (66% N and 34% Mg). The polar vibrations' mean frequency, weighted by what each adds and taken over inverse squares, is 248 cm⁻¹.", "The lowest optical vibration's kinetic energy is 62% Mg and 38% N, and the highest one's 71% B and 29% N.", "The structure's symmetry forbids piezoelectricity.", "The remaining notes are on the crystal's structure and ground state.", "Only estimates put some other structures of this formula higher, so one may still be lower. They rest partly on a stored DFT result in the DFT code's r²SCAN+rVV10, shifted by a fit to the scale of the DFT code's r²SCAN, and partly on a structure that a learned potential relaxed, and DFT didn't."]}, "run_times": {"this_property": ["r²SCAN DFPT Γ-point phonons, permittivity and Born charges with their ground state (14 atoms, 128 k-points, 128-point k-mesh for the field's response in a reduced basis): 3.0 min on 16 vCPUs (Intel Xeon)."]}}